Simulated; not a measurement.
{"formula": "BiAuOTe", "space_group": "P4/nmm", "property": "surface energy and band edges", "of": {"face": "(1 0 2)", "termination": "half a plane of Bi, with Te at 0.47 Å and AuO at 0.76 Å beneath it as cut"}, "method": {"name": "r²SCAN on a slab", "program": "dft"}, "notes": ["The cut leaves half of one plane on each side, and a face that ends in a whole plane can have very different values.", "The cut breaks 11.3 Au–Te (2.92 Å), 7.5 Bi–Te (3.39 Å) and 3.8 Bi–O (2.36 Å) bonds per nm², besides 3.8 Au–Au (2.87 Å) contacts, for the two new faces together.", "The slab is bare and stoichiometric. A learned potential (PET-OMat) chose its cut and starting positions, from which r²SCAN relaxed it, with its middle held.", "The values leave out spin–orbit coupling.", "The remaining notes are on the crystal's structure and ground state.", "The ground state's two gaps alone don't show whether spin–orbit coupling has inverted the bands.", "Without spin–orbit coupling, the gap in r²SCAN of a compound of Pb, Bi or Po can be far wider than the real one, as it is in PbTe and Bi₂Te₃.", "With spin–orbit coupling a gap in r²SCAN is usually too narrow, unless the bands are inverted, so it needn't be nearer the real one than the gap without."], "caution": "Some of these results are doubtful; see the notes after them.", "structure": {"origin_choice": 2, "cell": {"a": 4.054, "c": 10.251}, "sites": [["Bi", "2c", 0.25, 0.25, 0.3812], ["Au", "2a", 0.75, 0.25, 0], ["O", "2b", 0.75, 0.25, 0.5], ["Te", "2c", 0.25, 0.25, 0.795]], "relaxed_in": "r²SCAN", "starting_structure": "a calculated one from the Open Quantum Materials Database", "slab": {"atoms": 32, "thickness_A": 12.7, "surface_cell": {"a": 4.05, "b": 13.07, "gamma": 90.0}}}, "values": {"surface_energy_J_per_m2": null, "ionisation_energy_eV": null, "electron_affinity_eV": null}, "ground_state": {"method": "r²SCAN", "program": "dft", "energy_above_hull_meV_per_atom": 99, "magnetic_order": "none"}, "notes_on_the_results": {"notes": ["More than 3.5 Å below the face, neighbouring atoms move 1.2 Å against each other as the slab relaxes, so it may no longer be a piece of this crystal. So its figures are unreliable, and none is given as a value."], "on_the_method": {"known_error": "None applies, since it gives no value."}}, "run_times": {"this_property": ["The learned potential PET-OMat, first guess at the structure, which DFT may not use (8 atoms): 13 s on 4 vCPUs (AMD EPYC).", "The learned potential PET-OMat, screening and relaxations of candidate slabs, 3 runs (at most 128 atoms): from 50 s (1 face) to 7.4 min (12 faces) on 16 vCPUs, summing to 9.8 min.", "r²SCAN relaxation in a fixed cell, 9 runs (cell with vacuum): from 36 s (32 atoms, 12 k-points, 6 steps) to 3.4 min (48 atoms, 27 k-points, 10 steps) on 16 vCPUs (Intel Xeon), summing to 11 min.", "r²SCAN single point, 8 runs (cell with vacuum): from 17 s (32 atoms, 6 k-points) to 2.0 min (48 atoms, 70 k-points) on 16 vCPUs (Intel Xeon), summing to 7.0 min.", "r²SCAN single point, 5 runs: from 12 s (16 atoms, 100 k-points) to 2.5 min (8 atoms, 1,470 k-points) on 4 vCPUs (Intel Xeon), summing to 5.5 min.", "r²SCAN single point with band energies, 3 runs (48 atoms, cell with vacuum): from 95 s (25 k-points, bands at 28 k-points) to 2.5 min (70 k-points, bands at 21 k-points) on 16 vCPUs (Intel Xeon), summing to 6.0 min.", "r²SCAN single point with band energies (8 atoms, 147 k-points, bands at 1 k-point): 7 s on 4 vCPUs (Intel Xeon).", "HSE06 single point with band energies, 2 runs (8 atoms, 147 k-points): 30 s (bands at 5 k-points) and 43 s (bands at 6 k-points) on 16 vCPUs.", "HSE06 single point, 3 runs (32 atoms, cell with vacuum): from 78 s (9 k-points) to 3.4 min (10 k-points) on 16 vCPUs (Intel Xeon), summing to 6.9 min.", "Together these used 12 vCPU-hours.", "These runs were for 4 cuts of its faces together."]}}